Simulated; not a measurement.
{"formula": "AgCd2AlSe4", "space_group": "I-42m", "property": "Seebeck coefficient against doping and temperature", "of": {"carriers": "holes"}, "method": {"name": "Boltzmann equation at a constant relaxation time, on r²SCAN's bands with spin–orbit coupling and without rVV10", "program": "The DFT code and BoltzTraP2 26.3.1"}, "notes": ["BoltzTraP2 interpolated the bands from 211 k-points that symmetry leaves distinct, and misses further points near the edges by about 2 meV.", "Each mass is that of one parabolic band with as many holes and the same conductivity or Seebeck coefficient.", "The values without an axis are for grains of all orientations side by side.", "While one sign of carrier conducts, the coefficient depends on how the relaxation time changes with energy, and not on its length. The second set of values has scattering in proportion to the density of states, which in doped crystals missed measurements by more, nearly always falling short, and sometimes had the wrong sign.", "Doping only moves the Fermi level in the static crystal's bands, which is crude at 10²¹ per cm³. Phonon drag and polarons are left out, and whether the crystal can be so doped or so heated isn't calculated.", "The remaining notes are on the crystal's structure and ground state.", "r²SCAN+rVV10 puts Cu's and Ag's filled d levels too high, so such a compound's gap is typically 0.6 to 1.1 eV too narrow, and can close."], "caution": "Some of these results are doubtful; see the notes after them.", "structure": {"cell": {"a": 6.048, "c": 11.497}, "sites": [["Ag", "2a", 0, 0, 0], ["Cd", "4d", 0, 0.5, 0.25], ["Al", "2b", 0, 0, 0.5], ["Se", "8i", 0.2317, 0.2317, 0.3836]], "relaxed_in": "r²SCAN+rVV10", "starting_structure": "a calculated one, made by putting other elements into a structure from the Materials Project or the Crystallography Open Database and relaxing it with the learned potential PET-OMat"}, "values": {"net_doping_per_cm3": [1e+18, 1e+19, 1e+20, 1e+21], "seebeck_coefficient_microvolt_per_K": {"300 K": [579, 385, 217, 109], "600 K": [728, 530, 336, 163], "900 K": [773, 582, 385, 194]}, "seebeck_coefficient_with_scattering_by_density_of_states_microvolt_per_K": {"300 K": [456, 262, 96, 23], "600 K": [605, 408, 219, 90], "900 K": [265, 492, 304, 145]}, "seebeck_coefficient_by_axis_microvolt_per_K": {"a": {"300 K": [598, 403, 229, 114], "600 K": [737, 539, 345, 168], "900 K": [779, 588, 391, 198]}, "c": {"300 K": [552, 358, 195, 96], "600 K": [707, 510, 318, 151], "900 K": [759, 569, 372, 185]}}, "conductivity_over_relaxation_time_1e18_per_ohm_m_s": {"300 K": [0.025, 0.25, 2.3, 16], "600 K": [0.017, 0.17, 1.7, 14], "900 K": [0.014, 0.14, 1.3, 12]}, "conductivity_over_relaxation_time_by_axis_1e18_per_ohm_m_s": {"a": {"300 K": [0.023, 0.23, 2.2, 17], "600 K": [0.017, 0.17, 1.7, 15], "900 K": [0.014, 0.14, 1.4, 13]}, "c": {"300 K": [0.03, 0.29, 2.5, 15], "600 K": [0.017, 0.16, 1.6, 12], "900 K": [0.012, 0.12, 1.2, 10]}}, "undoped_seebeck_coefficient_microvolt_per_K": {"900 K": -592}, "undoped_seebeck_coefficient_with_scattering_by_density_of_states_microvolt_per_K": {"900 K": -669}, "undoped_seebeck_coefficient_by_axis_microvolt_per_K": {"a": {"900 K": -585}, "c": {"900 K": -606}}, "undoped_conductivity_over_relaxation_time_1e18_per_ohm_m_s": {"900 K": 0.0033}, "undoped_conductivity_over_relaxation_time_by_axis_1e18_per_ohm_m_s": {"a": {"900 K": 0.0033}, "c": {"900 K": 0.0033}}, "undoped_carriers_of_each_sign_per_cm3": {"900 K": 1.8e+16}, "fermi_level_below_the_valence_band_top_eV": {"300 K": [-0.1, -0.04, 0.03, 0.13], "600 K": [-0.29, -0.17, -0.05, 0.09], "900 K": [-0.5, -0.33, -0.15, 0.05]}, "conductivity_mass_in_electron_masses": {"300 K": [1.1, 1.1, 1.2, 1.7], "600 K": [1.7, 1.7, 1.7, 2.0], "900 K": [2.1, 2.1, 2.1, 2.3]}, "seebeck_mass_in_electron_masses": {"300 K": [1.9, 2.0, 2.4, 4.0], "600 K": [3.1, 3.1, 3.2, 3.4], "900 K": [3.1, 3.1, 3.1, 3.1]}, "highest_power_factor_over_relaxation_time_1e10_W_per_m_K2_s": {"300 K": 19, "600 K": 37, "900 K": 46}, "doping_at_that_power_factor_per_cm3": {"300 K": 1e+21, "600 K": 1e+21, "900 K": 1e+21}, "seebeck_coefficient_at_that_power_factor_microvolt_per_K": {"300 K": 110, "600 K": 166, "900 K": 194}, "gap_of_these_bands_eV": 1.28}, "ground_state": {"method": "r²SCAN+rVV10", "program": "dft", "energy_above_hull_meV_per_atom": 0, "magnetic_order": "none"}, "notes_on_the_results": {"notes": ["The bands have a gap of 1.28 eV, against a gap of 1.34 eV without spin–orbit coupling.", "Within 0.3 eV of their top, the valence bands have maxima at Γ (one valley), at a point near k = (0.53, 0, 0) (4 valleys, with one spin, 0.10 eV lower), at a point near k = (0.53, 0, 0) (4 valleys, with one spin, 0.12 eV lower) and at Γ (one valley, 0.14 eV lower). Here k is in the reciprocal axes of the conventional cell. Valleys with a barrier of under 15 meV between them count as one. Where the coupling parts the spins, a valley that is named for a point may lie beside it.", "At 900 K and light doping, the undoped crystal's own electrons and holes shrink the second set's values, which then hang on the gap.", "The undoped values hang on the gap, and the coefficient above all on the assumption that electrons and holes have the same relaxation time. At 900 K they hold only for a perfect crystal, since a real one's defects can outnumber so few carriers. At 900 K the coefficient can be tens of μV/K off, since the sums count no state over 18 kT from the Fermi level. At 300 and 600 K the gap is too wide for the sums to give them.", "The highest power factor is sought among the dopings of 10¹⁷ to 10²¹ per cm³ that give the coefficient the carriers' own sign, and leave the Fermi level within 0.5 eV of the gap. At 900 K it is still rising at one of those limits."], "on_the_method": {"known_error": "In our only tests with gaps over 1 eV in r²SCAN, on three oxides and TiCoSb, whose gaps reach 2.2 eV, it fell short of all 14 measured coefficients, typically by a third."}}, "run_times": {"this_property": ["r²SCAN single point, 2 runs (8 atoms): 8 s (75 k-points) and 16 s (200 k-points) on 4 vCPUs (AMD EPYC).", "r²SCAN single point with band energies, 2 runs (8 atoms, 75 k-points): 9 s (bands at 3 k-points) and 17 s (bands at 49 k-points) on 4 vCPUs (AMD EPYC).", "r²SCAN+SOC single point with band energies, 4 runs (8 atoms, 75 k-points): from 14 s (bands at 16 k-points) to 53 s (bands at 116 k-points) on 16 vCPUs (AMD EPYC), summing to 2.0 min.", "BoltzTraP2, band interpolation and Boltzmann transport (8 atoms, 10 bands, 211 irreducible k-points): 9 s on 4 vCPUs (AMD EPYC).", "BoltzTraP2, band interpolation and search for valleys (8 atoms, 10 bands, 211 irreducible k-points): 9 s on 4 vCPUs (AMD EPYC).", "Together these used 37 vCPU-minutes."]}}